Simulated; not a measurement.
{"material": "Sr(111) on Ta₂C(01−12) (anti-CdI₂ structure)", "family": "metal films on conducting carbides and nitrides", "design": {"metal": "Sr(111)", "substrate": "Ta2C(01-12)"}, "interface": "Sr(111) on Ta₂C(01−12) (anti-CdI₂ structure)", "metal_structure": "fcc", "model": "A clean film on a clean face, at 0 K. It is strained to a common cell with at least six of its atoms to a layer, and never to a smaller one or a multiple of that, even where the two lattices match, so it usually meets the face at many different sites. The work of adhesion is the work to part them, or twice the metal's surface energy if that is less. The contact angle follows from it by the Young–Dupré equation.", "method": "r²SCAN+rVV10 with PAW at 450 eV, in the DFT code. The learned potential PET-MAD searched for the face's reconstruction and the film's placing, and DFT relaxed the lowest that it found, with the ceramic's lower half held and the film's outer layers rigid. There is no dipole correction. Each material's crystal and surface energy, and an insulator's band edges, were calculated once beforehand, and aren't among this design's timed runs.", "check_against_measurements": {"summary": "The work of adhesion was compared with published wetting, mostly read at second hand (Samsonov 1980, Xiao 1996, Nicholas 1998, Frage 2002, and others). Nearly all is of liquid drops, whose works were divided by 0.78, the median ratio of the liquids' measured tensions to the calculated surface energies. Only six pairs on these crystals were scored, too few for a verdict. Changes between Ag, Cu, Co and Ni on TiN were 0.89 J/m² off, against 1.68 for predicting none. The one change of substrate was 2.7 J/m² off, against a single doubtful angle for Co on ZrN, so the least change is supported only for a change of metal. On TiN and TiC, Ag, Cu, Co and Sn came out 0.5 to 1.2 J/m² too high. Pairs that reacted in the laboratory or were disputed were left out, though some are allowed here, such as Co on TiC. The angle was not scored, and the height is unchecked. Those six are all on the rock salt structure. Two that were found later, Cu on Mo₂C and Ag on Ti₂SnC, were missed by 0.1 and 0.2 J/m². The second was calculated to wet fully, so its value is just twice silver's surface energy. The other structures are unchecked, as are films of Sb, Bi and compounds.", "properties": {"work of adhesion": {"bar": "missed, with an error in a change of 1.30 J/m² where at most 0.45 was allowed, on 4 independent changes where 8 were needed", "least_change_taken_as_resolved": "1.5 J/m²"}}}, "known_limit": "The work to part is the strained film's, while the metal's surface energy is the unstrained one. The contact angle, the cap on the work of adhesion and any interface energy therefore mix the two, and may be biased where the strain changes the film's area by over 5%, as it does in this cell. The size of that bias wasn't calculated.", "work_of_adhesion_J_per_m2": 0.86, "work_to_part_J_per_m2": 1.9, "work_to_part_before_sides_relax_J_per_m2": 1.98, "work_to_part_by_PET_MAD_J_per_m2": 1.75, "given_back_as_sides_relax_J_per_m2": {"film": 0.06, "ceramic": 0.02}, "contact_angle_degrees": 0, "metal_surface_energy_J_per_m2": 0.43, "ceramic_surface_energy_mean_of_both_faces_J_per_m2": 3.46, "first_layer_above_highest_ceramic_atom_angstrom": 2.35, "first_layer_to_nearest_ceramic_atom": {"Sr–Ta": {"least_angstrom": 3.05, "mean_angstrom": 3.23, "film_atoms": 6, "film_atoms_near_the_least": 6, "near_means_within_angstrom": 0.35}, "Sr–C": {"least_angstrom": 2.78, "mean_angstrom": 3.58, "film_atoms": 6, "film_atoms_near_the_least": 3, "near_means_within_angstrom": 0.35}}, "in_the_top_angstrom_of_a_cell_of_the_bare_face": "2 Ta and 1 C", "area_angstrom2": 90.5, "film_principal_strains": [-0.0181, -0.0355], "angle_as_laid_between_film_shortest_in_plane_bond_and_face_shortest_repeat_degrees": 0.0, "k_mesh": [4, 2, 1], "crystals": ["Ta₂C is indexed in P-3m1, with a = 3.103 Å, c = 4.933 Å, as DFT relaxed it. It started from the Crystallography Open Database's entry 8101059, which PET-MAD relaxed first."], "structure_relaxed_by_PET_MAD": {"cell_angstrom": [[0.0, 7.295, 0.0], [-12.411, 0.0, 0.0], [0.0, 0.0, 31.805]], "elements": ["Ta", "Ta", "Ta", "Ta", "C", "C", "C", "C", "Ta", "Ta", "Ta", "Ta", "Ta", "Ta", "Ta", "Ta", "C", "C", "C", "C", "Ta", "Ta", "Ta", "Ta", "Ta", "Ta", "Ta", "Ta", "C", "C", "C", "C", "Ta", "Ta", "Ta", "Ta", "Ta", "Ta", "Ta", "Ta", "C", "C", "C", "C", "Ta", "Ta", "Ta", "Ta", "Ta", "Ta", "Ta", "Ta", "C", "C", "C", "C", "Ta", "Ta", "Ta", "Ta", "Sr", "Sr", "Sr", "Sr", "Sr", "Sr", "Sr", "Sr", "Sr", "Sr", "Sr", "Sr", "Sr", "Sr", "Sr", "Sr", "Sr", "Sr", "Sr", "Sr", "Sr", "Sr", "Sr", "Sr"], "positions_angstrom": [[-7.756, 5.422, 5.5], [-4.653, 5.422, 5.5], [-1.55, 5.422, 5.5], [-10.859, 5.422, 5.5], [-9.307, 3.929, 5.597], [-6.204, 3.929, 5.597], [-3.102, 3.929, 5.597], [-12.41, 3.929, 5.597], [-7.756, 2.494, 6.101], [-4.653, 2.494, 6.101], [-1.55, 2.494, 6.101], [-10.858, 2.494, 6.101], [-9.308, 0.162, 7.158], [-6.205, 0.162, 7.158], [-3.102, 0.162, 7.158], [-12.411, 0.162, 7.158], [-7.756, 5.945, 7.527], [-4.653, 5.945, 7.527], [-1.551, 5.945, 7.527], [-10.859, 5.945, 7.527], [-9.308, 4.449, 7.847], [-6.205, 4.449, 7.847], [-3.102, 4.449, 7.847], [-12.41, 4.449, 7.847], [-7.757, 2.131, 8.99], [-4.654, 2.131, 8.99], [-1.551, 2.131, 8.99], [-10.86, 2.131, 8.99], [-9.308, 0.624, 9.308], [-6.206, 0.624, 9.308], [-3.103, 0.624, 9.308], [0.0, 0.624, 9.308], [-7.759, 6.429, 9.655], [-4.654, 6.427, 9.651], [-1.548, 6.429, 9.655], [-10.859, 6.43, 9.649], [-9.302, 4.094, 10.785], [-6.203, 4.096, 10.776], [-3.107, 4.096, 10.777], [-12.419, 4.095, 10.785], [-7.754, 2.609, 11.117], [-4.654, 2.603, 11.087], [-1.554, 2.609, 11.116], [-10.86, 2.614, 11.115], [-9.317, 1.101, 11.499], [-6.211, 1.092, 11.48], [-3.098, 1.092, 11.479], [-12.405, 1.101, 11.499], [-7.746, 6.081, 12.568], [-4.655, 6.082, 12.556], [-1.561, 6.082, 12.568], [-10.859, 6.064, 12.547], [-9.285, 4.682, 12.993], [-6.19, 4.662, 12.99], [-3.119, 4.663, 12.99], [-12.435, 4.682, 12.994], [-7.739, 3.179, 13.13], [-4.655, 3.121, 13.093], [-1.57, 3.179, 13.13], [-10.86, 3.243, 13.131], [-8.916, 12.002, 15.782], [-6.649, 8.2, 15.282], [-12.811, 11.996, 15.785], [-10.863, 8.233, 15.203], [-17.064, 11.995, 15.734], [-15.072, 8.202, 15.279], [-8.791, 7.085, 19.27], [-6.72, 10.712, 19.29], [-12.923, 7.086, 19.27], [-10.856, 10.702, 19.326], [-17.064, 7.078, 19.25], [-15.002, 10.707, 19.287], [-8.789, 9.487, 22.803], [-6.721, 5.84, 22.803], [-12.926, 9.487, 22.803], [-10.858, 5.84, 22.803], [-17.064, 9.487, 22.803], [-14.995, 5.84, 22.803], [-8.789, 11.919, 26.305], [-6.721, 8.272, 26.305], [-12.926, 11.919, 26.305], [-10.858, 8.272, 26.305], [-17.064, 11.919, 26.305], [-14.995, 8.272, 26.305]]}, "structure_relaxed_by_DFT": {"cell_angstrom": [[0.0, 7.295, 0.0], [-12.411, 0.0, 0.0], [0.0, 0.0, 31.805]], "elements": ["Ta", "Ta", "Ta", "Ta", "C", "C", "C", "C", "Ta", "Ta", "Ta", "Ta", "Ta", "Ta", "Ta", "Ta", "C", "C", "C", "C", "Ta", "Ta", "Ta", "Ta", "Ta", "Ta", "Ta", "Ta", "C", "C", "C", "C", "Ta", "Ta", "Ta", "Ta", "Ta", "Ta", "Ta", "Ta", "C", "C", "C", "C", "Ta", "Ta", "Ta", "Ta", "Ta", "Ta", "Ta", "Ta", "C", "C", "C", "C", "Ta", "Ta", "Ta", "Ta", "Sr", "Sr", "Sr", "Sr", "Sr", "Sr", "Sr", "Sr", "Sr", "Sr", "Sr", "Sr", "Sr", "Sr", "Sr", "Sr", "Sr", "Sr", "Sr", "Sr", "Sr", "Sr", "Sr", "Sr"], "positions_angstrom": [[-7.756, 5.422, 5.5], [-4.653, 5.422, 5.5], [-1.55, 5.422, 5.5], [-10.859, 5.422, 5.5], [-9.307, 3.929, 5.597], [-6.204, 3.929, 5.597], [-3.102, 3.929, 5.597], [-12.41, 3.929, 5.597], [-7.756, 2.494, 6.101], [-4.653, 2.494, 6.101], [-1.55, 2.494, 6.101], [-10.858, 2.494, 6.101], [-9.308, 0.162, 7.158], [-6.205, 0.162, 7.158], [-3.102, 0.162, 7.158], [-12.411, 0.162, 7.158], [-7.756, 5.945, 7.527], [-4.653, 5.945, 7.527], [-1.551, 5.945, 7.527], [-10.859, 5.945, 7.527], [-9.308, 4.449, 7.847], [-6.205, 4.449, 7.847], [-3.102, 4.449, 7.847], [-12.41, 4.449, 7.847], [-7.757, 2.131, 8.99], [-4.654, 2.131, 8.99], [-1.551, 2.131, 8.99], [-10.86, 2.131, 8.99], [-9.308, 0.624, 9.308], [-6.206, 0.624, 9.308], [-3.103, 0.624, 9.308], [0.0, 0.624, 9.308], [-7.757, 6.42, 9.627], [-4.653, 6.419, 9.623], [-1.551, 6.419, 9.628], [-10.86, 6.421, 9.634], [-9.306, 4.113, 10.762], [-6.2, 4.112, 10.75], [-3.108, 4.112, 10.751], [-12.414, 4.111, 10.763], [-7.754, 2.615, 11.073], [-4.654, 2.612, 11.057], [-1.554, 2.614, 11.074], [-10.859, 2.614, 11.092], [-9.308, 1.106, 11.476], [-6.206, 1.098, 11.458], [-3.101, 1.098, 11.462], [-12.411, 1.105, 11.467], [-7.754, 6.088, 12.555], [-4.653, 6.102, 12.559], [-1.554, 6.088, 12.556], [-10.86, 6.08, 12.557], [-9.293, 4.642, 12.995], [-6.193, 4.639, 13.006], [-3.114, 4.638, 13.008], [-12.426, 4.641, 12.994], [-7.741, 3.152, 13.103], [-4.654, 3.098, 13.089], [-1.565, 3.15, 13.104], [-10.859, 3.198, 13.135], [-8.883, 11.968, 15.747], [-6.664, 8.127, 15.216], [-12.84, 11.968, 15.747], [-10.873, 8.16, 15.286], [-17.067, 11.964, 15.702], [-15.064, 8.126, 15.219], [-8.796, 7.079, 19.149], [-6.711, 10.695, 19.201], [-12.92, 7.079, 19.148], [-10.858, 10.709, 19.258], [-17.064, 7.06, 19.133], [-15.006, 10.695, 19.202], [-8.789, 9.481, 22.724], [-6.72, 5.834, 22.724], [-12.926, 9.481, 22.724], [-10.858, 5.834, 22.724], [-17.063, 9.481, 22.724], [-14.995, 5.834, 22.724], [-8.789, 11.913, 26.226], [-6.721, 8.265, 26.226], [-12.926, 11.913, 26.226], [-10.858, 8.265, 26.226], [-17.063, 11.913, 26.226], [-14.995, 8.265, 26.226]]}, "work_of_adhesion_is_capped": "The calculated work to part is larger than the metal's own work of cohesion, so the work of adhesion is the latter. The work to part is the interface's, and a margin of under about 0.1 J/m² doesn't settle which would break first.", "run_times": ["search of a film's placings with PET-MAD (84 atoms): 78 s on 16 vCPUs (AMD EPYC).", "r²SCAN+rVV10 relaxation of a slab, 5 runs (24 to 84 atoms): 27 to 663 s each on 16 vCPUs (AMD EPYC, Intel Xeon)."]}